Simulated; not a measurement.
{"formula": "Cu2SiS3", "space_group": "Cc", "property": "point defect", "of": {"defect": "Cu on Si's site"}, "method": {"name": "HSE06 supercell at one k-point, with the atoms held where r²SCAN left them after a search in PBEsol, and corrected for its size", "program": "VASP 6.6.1, with our DFT code for the band gap and the permittivities, and pydefect 0.10.1 for the correction", "known_error": "This sort of defect wasn't checked systematically, but donors' levels deeper than 0.1 eV were 0.3 eV from measured ones on average, and anion vacancies' 0.5 eV."}, "notes": ["Charges from +3 to −3 were calculated, in a supercell of 48 atoms whose images lie 9.6 Å apart. There, at one mean-value k-point, away from Γ, VASP relaxed 19 defect structures with PBEsol, and then, with r²SCAN, the best at each charge that the defect held. A relaxation stops, often at its first step in the second functional, once it is predicted to gain under 4 meV more in the first or 8 meV in the second, and that gain is counted. One that runs out of steps may have up to 50 meV left. The size correction (after Kumagai and Oba) uses a static permittivity of 9.0 to 10.7 by axis.", "VASP then ran HSE06 on six of the defect's structures and on the perfect cell, with the atoms held. Those are the states that were stable in r²SCAN or might become so, and the hybrid hasn't tested any other charge. The valence-band top is the perfect cell's highest level, moved by r²SCAN's step from its k-point to the true top, and the gap of 2.5 eV is HSE06's by our DFT code.", "Where Cu has a partly filled d or f shell, its levels are less sure, since its structures and spins are r²SCAN's, and a hybrid too can misplace such a shell.", "Each charge's spin was chosen in PBEsol, at a k-point that splits degenerate levels, so a higher one may be the true one. Only the nearest neighbours are listed, so longer bonds may be left out.", "The remaining notes are on the crystal's structure and ground state.", "r²SCAN puts Cu's and Ag's filled d levels too high, so such a compound's gap is typically 0.6 to 1.1 eV too narrow, and can close."], "caution": "Some of these results are doubtful; see the notes after them.", "values": {"host_band_gap_eV": 2.46, "stable_charges": [0, -1, -2, -3], "further_charges_may_be_stable": true, "transition_levels": [{"charges": "0/-1", "above_valence_band_eV": null, "below_conduction_band_eV": null}, {"charges": "-1/-2", "above_valence_band_eV": 1.02, "below_conduction_band_eV": 1.44}, {"charges": "-2/-3", "above_valence_band_eV": 1.95, "below_conduction_band_eV": 0.51}]}, "structure": {"cell": {"a": 6.308, "b": 11.103, "c": 6.288, "beta": 108.32}, "sites": [["Cu", "4a", 0, 0.0875, 0], ["Cu", "4a", 0, 0.2549, 0.4969], ["Si", "4a", 0.0215, 0.4152, 0.0197], ["S", "4a", 0.3716, 0.4158, 0.1168], ["S", "4a", 0.3821, 0.2387, 0.6171], ["S", "4a", 0.387, 0.0758, 0.1442]], "relaxed_in": "r²SCAN", "starting_structure": "a calculated one from the Materials Project"}, "ground_state": {"method": "r²SCAN", "program": "our DFT code", "energy_above_hull_meV_per_atom": 6, "magnetic_order": "none"}, "notes_on_the_results": {"notes": ["A carrier is widely spread in the hybrid. In so small a cell its exchange with itself and the size correction then make its level too deep, so that isn't settled. In our tests such acceptors came out 0.15 to 0.35 eV deeper than measured.", "A charge of +1 isn't counted, since its last carriers are probably the band's own, which only so small a cell holds near the defect.", "As the Fermi level rises through the gap, the defect's charge seems to go from +1 to 0, then −1, then −2, then −3. (+1/0) isn't settled, and came out 0.09 eV above the valence-band top and 2.37 eV below the conduction-band bottom. (0/−1) isn't settled, and came out 0.45 eV above the valence-band top and 2.00 eV below the conduction-band bottom. (−1/−2) lies 1.02 eV above the valence-band top and 1.44 eV below the conduction-band bottom. (−2/−3) lies 1.95 eV above the valence-band top and 0.51 eV below the conduction-band bottom.", "Counting from the valence-band top, the study from r²SCAN's energies, in the same gap, has (0/−1) not settled; (−1/−2) at 1.53 eV; (−2/−3) at 2.15 eV.", "At a charge of −3, it has 4 S at 2.23 to 2.31 Å, where Si had 4 S at 2.10 to 2.25 Å. At a charge of −2, with one unpaired electron and 65% of the atoms' spin on one Cu and two S, it has 4 S at 2.20 to 2.35 Å, where Si had 4 S at 2.10 to 2.25 Å. At a charge of −1, with two unpaired electrons and 56% of the atoms' spin on three Cu and two S, it has 4 S at 2.21 to 2.31 Å, where Si had 4 S at 2.10 to 2.25 Å. At a charge of 0, with one unpaired electron and 58% of the atoms' spin on one S and three Cu, it has 4 S at 2.21 to 2.31 Å, where Si had 4 S at 2.10 to 2.25 Å. At a charge of +1, with two unpaired electrons and 53% of the atoms' spin on four Cu and two S, it has 4 S at 2.21 to 2.31 Å, where Si had 4 S at 2.10 to 2.25 Å.", "At a charge of +1 and 0 a carrier has a wide orbital, which in so small a cell gains up to 0.16 eV too much by exchange with itself, so it may be bound that much less.", "HSE06 often makes so wide a gap too narrow, by a few tenths of an eV or, in the widest, by over 2 eV, so levels may lie further from one edge or both than is given, and one just inside the true gap may be missed."]}, "run_times": {"this_property": ["Our DFT code, r²SCAN single point (12 atoms, 45 k-points): 6 s on 4 vCPUs (AMD EPYC 9R45).", "Our DFT code, HSE06 single point with band energies (12 atoms, 45 k-points, bands at 4 k-points): 86 s on 16 vCPUs (AMD EPYC).", "Our DFT code, r²SCAN single point with band energies (12 atoms, 108 k-points, bands at 4 k-points): 20 s on 4 vCPUs (AMD EPYC).", "Our DFT code, r²SCAN DFPT Γ-point phonons, permittivity and Born charges with their ground state (12 atoms, 80 k-points, further k-points of its own for the field's response): 86 s on 16 vCPUs (AMD EPYC).", "pydefect, finite-size charge corrections, 34 runs: 2 to 4 s each on 4 vCPUs (AMD EPYC), summing to 91 s.", "Its runs, timed or not, include those on the perfect crystal, and the semilocal search for the defect's structures."]}}